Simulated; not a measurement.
{"series": "W(N(CH3)2)2*, on the clean faces of conductors", "what_changes": "the face", "about": "These values are gathered from the members' own records, and the series may have further members that aren't given here. A pair of members is compared in the methods that have both. The methods disagree on it if two put it in opposite orders, each by more than any stated margin, and it's otherwise too close to tell if one is within that margin. Signs are counted likewise. A percentage is null where the mean size is within the margin. Agreement between methods doesn't show that they're right.", "quantities": [{"quantity": "the energy of W(solid) + 4 CH4(g) + 2 NH3(g) → W(N(CH3)2)2* + 5 H2(g), in eV", "methods_and_checks": ["Plane-wave PAW DFT. rev-vdW-DF2 made the structures and vibrations, from starts that learned potentials proposed, and r²SCAN+rVV10, optB88-vdW and RPBE are single points on those structures. optB88-vdW is close kin to rev-vdW-DF2, so their agreement shows little, and RPBE has no dispersion, so it binds large fragments too weakly. A star marks what is adsorbed. Each fragment is alone in its cell on a clean face, where a film that grows is crowded and rough. Energies are electronic, with no zero-point energy unless they say so. Against 9 binding energies of H, O and small molecules on Ru, Rh and Ir, derived from measurements, the mean absolute error was 0.33 eV (29% of the mean size) in rev-vdW-DF2, 0.49 (43%) in r²SCAN+rVV10, 0.33 (29%) in optB88-vdW and 0.29 (25%) in RPBE. In rev-vdW-DF2, all of them were too strong. RPBE's error is mostly that of NH₃ and two alkanes, which it binds too weakly or not at all. In rev-vdW-DF2, 7 differences between them of over 0.2 eV (0.61 on average) were 25% off, and 100% had the right sign. So rev-vdW-DF2 missed our pass mark (0.2 eV and 25%, with differences under 50% off and 85% right in sign). Trends between faces are barely tested. No measured case had a halogen, a precursor or a large ligand, or was on Mo or a compound. In all 26 whole reactions that were checked against tabulated enthalpies (of metal halides, carbonyls and RuO₄), all four methods put the way from the gaseous precursor to the film too far uphill, by a mean 1.6 to 1.9 eV a molecule (47% to 57% of the mean size). Their spread doesn't show this error, and how it's shared among the steps is unknown."], "members": [{"member": "W(110)", "rev-vdW-DF2": 1.51, "r²SCAN+rVV10": 1.76, "optB88-vdW": 1.33, "RPBE": 3.9}, {"member": "tetragonal WSi₂(112)", "rev-vdW-DF2": 1.98, "r²SCAN+rVV10": 2.25, "optB88-vdW": 1.86, "RPBE": 4.06}], "agreement": {"margin": 0.05, "all methods but RPBE": {"on_each_member's_sign": {"agree": 2, "disagree": 0}, "on_each_pair's_order": {"agree": 1, "disagree": 0}}, "all methods": {"on_each_member's_sign": {"agree": 2, "disagree": 0}, "on_each_pair's_order": {"agree": 1, "disagree": 0}}, "r²SCAN+rVV10 against rev-vdW-DF2": {"on_each_member's_sign": {"agree": 2, "disagree": 0}, "on_each_pair's_order": {"agree": 1, "disagree": 0}, "mean_difference": 0.26, "mean_absolute_difference_as_percent_of_the_mean_size": 14.9, "mean_absolute_difference_in_changes_between_members_as_percent_of_their_mean_size": 4.3}, "optB88-vdW against rev-vdW-DF2": {"on_each_member's_sign": {"agree": 2, "disagree": 0}, "on_each_pair's_order": {"agree": 1, "disagree": 0}, "mean_difference": -0.15, "mean_absolute_difference_as_percent_of_the_mean_size": 8.6, "mean_absolute_difference_in_changes_between_members_as_percent_of_their_mean_size": 12.8}, "RPBE against rev-vdW-DF2": {"on_each_member's_sign": {"agree": 2, "disagree": 0}, "on_each_pair's_order": {"agree": 1, "disagree": 0}, "mean_difference": 2.23, "mean_absolute_difference_as_percent_of_the_mean_size": 128.1, "mean_absolute_difference_in_changes_between_members_as_percent_of_their_mean_size": 66.0}}}]}